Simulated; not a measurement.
{"title": "HCl splitting its H–Cl bond, from starts over GaCl₂ and N, on GaN(0001), with three Cl for every four top Ga atoms", "sort": "a cation's further halogenation", "process": "chemical etching, by neutral molecules or atoms in a vacuum, with no ions, light or solvent", "equation": "*GaCl₂ + HCl(g) → *GaCl₂–Cl + H (on 1 N), where Cl115 is shared with Ga94 and Ga95", "notation": "A star marks an atom that is bound to the rest of the solid, a dot a dangling bond, and (g) one molecule or atom in the gas. A cation is written with every halogen that touches it, shared ones included, and without its other anions, so that isn't its valence.", "surface": "GaN(0001), with three Cl for every four top Ga atoms.", "molecules": ["HCl, hydrogen chloride"], "series": [{"series": "A molecule parts over two of the surface's atoms (the proton's relay: none; the surface: GaN(0001), with three Cl for every four top Ga atoms; the site: 1; the cation's halogens: Cl₂; the atoms to which its halves are drawn: Ga and N)", "what_changes": "the etchant", "here": "HCl"}, {"series": "A molecule parts over two of the surface's atoms (the etchant: HX; the proton's relay: none; the surface: GaN(0001), with three X for every four top Ga atoms; the site: 1; the cation's halogens: X₂; the atoms to which its halves are drawn: Ga and N)", "what_changes": "the halogen X", "here": "Cl"}], "method": {"slab": "The slab was cut from the bulk crystal, with 4 bilayers, and H on three in four of the back's N atoms, which fills its bands. The lowest 2 bilayers and those H are held. The best arrangements from annealing with the learned potential PET-MAD-S were at most 0.01 eV lower in DFT. For this record DFT relaxed all but the 57 held atoms of the slab's 114 (Ga₄₈N₄₈H₉Cl₉), in a periodic cell of 11.01 by 11.01 Å at 120° (1.05 nm²) that is 27.5 Å high.", "dft": "Plane-wave PAW DFT, with a cutoff of 510 eV (around which the plane waves fade out), a 2×2 mesh of k-points shifted from Γ by 0.5 and 0.5 of a step, Gaussian smearing of 0.01 eV and a dipole correction. Each gas is one molecule in a box, at the same cutoff. Structures were converged on r²SCAN+rVV10's own forces, to 0.03 eV/Å unless a doubt says otherwise, by our optimiser, in which a learned potential only chooses the next point. Each energy is then a single point with a search for lower electronic states, magnetic ones included. The values in HSE06-D3(BJ), rev-vdW-DF2, RPBE and ωB97M-V are such single points on r²SCAN+rVV10's structures, and not those methods' own minima or saddles. RPBE has no dispersion term, so can put a state that dispersion binds, as it does a large adsorbed molecule, far too high.", "search": "Paths were searched with the potential PET-MAD (PET-MAD-S 1.6, learned from r²SCAN without spin), with D3(BJ) added. From 3 choices of reacting atoms it relaxed 104 poses with the bonds half made, tried to climb from 10 of them to saddles, and drove the bonds from 10 other starts, and found 10 paths, repeats included. 4 of the lowest paths were then tried in DFT. The record gives one that runs downhill from the gas if there is one, and otherwise the lowest, preferring those without side reactions. Each saddle has a negative curvature in DFT, and was followed down on both sides. A lower path, or another reaction altogether, may exist. Any barrier between the gas and the path's start wasn't searched for in DFT. Beside those counts, a second search from 25 new starts, with another learned potential, offered DFT one further path.", "zero_point_terms": "They are harmonic, from the vibrations of 11 atoms at and around the reacting bonds, with all the others held.", "warnings": "The optimiser's points go through the program's interface for dynamics, which can warn of a trajectory's energy whenever the search jumps to an unrelated structure. A real change of electronic state at a given structure shows against its single point, and is then listed as a doubt."}, "known_errors": ["This sort of step hasn't been checked against measurements. Where 17 saddles from the same search were set against experiments, mostly for small molecules on silicon and metals, r²SCAN+rVV10's energy from the gas was off by 0.38 eV on average (70% of their mean size), and too low in 16.", "In a random 44 steps with a whole barrier, a harder search from another seed moved that by a mean 0.04 eV (3%), and lowered no highest saddle by over 0.05 eV, but in two it found only a barrier 0.3 or 0.5 eV (5 or 48%) higher. Of eight with a partial or stray path, it lowered one by 1.05 eV (75% of those barriers' mean). Of 11 with no barrier, it gave a saddle in one. ", "Energies are electronic ones, extrapolated to no smearing, with no zero-point, thermal or entropy terms and no spin–orbit coupling. They hold for this slab and coverage, and the slab's size wasn't varied for this case."], "doubts": ["Some of these results are doubtful; see the notes after them."], "reacting_bonds": {"mechanism_searched": "The molecule's Cl goes to Ga. Its H is drawn towards N, but may end elsewhere.", "site_and_mechanism": "over two bonded atoms", "bonds_to_form": ["Ga85–Cl115"], "bonds_to_break": ["Cl115–H116"], "pairs_that_the_search_drew_together": ["N73–H116"], "bonds_free_to_break_or_stay": ["Ga85–N73"]}, "outcome": "One saddle was found on the path.", "values": [{"quantity": "barrier, for a later part of the step", "definition": "The energy of the saddle less that of the adsorbed complex. The path itself starts 0.22 eV above the latter, and no barrier between those two was calculated.", "eV": {"r²SCAN+rVV10": 2.02, "HSE06-D3(BJ)": 2.05, "rev-vdW-DF2": 2.12, "RPBE": 2.98, "ωB97M-V": 2.27}, "agreement": "The slab's 4 methods with dispersion span 0.25 eV, or 12% of r²SCAN+rVV10's value.", "zero_point_term_to_add_eV": {"r²SCAN+rVV10": -0.05}}, {"quantity": "saddle's energy from the gas, for a later part of the step", "definition": "The energy of the saddle less that of the reactants apart. It's negative where the saddle lies below the gas's level.", "eV": {"r²SCAN+rVV10": 1.82, "HSE06-D3(BJ)": 1.84, "rev-vdW-DF2": 1.94, "RPBE": 3.03, "ωB97M-V": 2.07}, "agreement": "The slab's 4 methods with dispersion agree on the sign, and span 0.25 eV, or 14% of r²SCAN+rVV10's value. RPBE, without dispersion, has the same sign as r²SCAN+rVV10.", "zero_point_term_to_add_eV": {"r²SCAN+rVV10": -0.01}}, {"quantity": "reverse barrier, for a part of the step", "definition": "The energy of the saddle less that of the path's end.", "eV": {"r²SCAN+rVV10": 1.05, "HSE06-D3(BJ)": 1.06, "rev-vdW-DF2": 0.98, "RPBE": 1.0, "ωB97M-V": 1.15}, "agreement": "The slab's 4 methods with dispersion span 0.17 eV, or 16% of r²SCAN+rVV10's value.", "zero_point_term_to_add_eV": {"r²SCAN+rVV10": -0.17}}, {"quantity": "largest rise", "definition": "Each method's own largest rise from one state to a later one, between the reactants and the products, among the states that it calculated. In r²SCAN+rVV10 it's from the adsorbed complex to the saddle.", "eV": {"r²SCAN+rVV10": 2.02, "HSE06-D3(BJ)": 2.05, "rev-vdW-DF2": 2.12, "RPBE": 3.03, "ωB97M-V": 2.27}, "agreement": "The slab's 4 methods with dispersion span 0.25 eV, or 12% of r²SCAN+rVV10's value.", "zero_point_term_to_add_eV": {"r²SCAN+rVV10": -0.05}}, {"quantity": "adsorption energy", "definition": "The energy of the adsorbed complex less that of the reactants apart. It's negative where the gas binds, before it reacts. Only places near the reacting sites were searched.", "eV": {"r²SCAN+rVV10": -0.2, "HSE06-D3(BJ)": -0.22, "rev-vdW-DF2": -0.17, "RPBE": 0.05, "ωB97M-V": -0.19}, "agreement": "The slab's 4 methods with dispersion agree on the sign, and span 0.05 eV, or 25% of r²SCAN+rVV10's value. RPBE, without dispersion, has the opposite sign to r²SCAN+rVV10.", "zero_point_term_to_add_eV": {"r²SCAN+rVV10": 0.03}}, {"quantity": "reaction energy", "definition": "The energy of the path's end less that of the reactants apart. It's negative where the step releases energy. The product is the minimum in which this path ends, and may not be the lowest.", "eV": {"r²SCAN+rVV10": 0.78, "HSE06-D3(BJ)": 0.78, "rev-vdW-DF2": 0.97, "RPBE": 2.03, "ωB97M-V": 0.93}, "agreement": "The slab's 4 methods with dispersion agree on the sign, and span 0.19 eV, or 24% of r²SCAN+rVV10's value. RPBE, without dispersion, has the same sign as r²SCAN+rVV10.", "zero_point_term_to_add_eV": {"r²SCAN+rVV10": 0.15}}], "states": {"about": "All of these are r²SCAN+rVV10's, unless a key names another method. An atom's number is its place in the cell, and a bonded neighbour is any atom within about 1.3 times the sum of the covalent radii, which at a saddle can be a mere contact. Energies count from the surface before the step, with any arriving gas far away. An imaginary wavenumber is from DFT's curvature along a direction that the optimiser's model gave, so its size is a lower limit. Stiff vibrations are the harmonic ones above 1300 cm⁻¹, of the atoms around the reacting bonds alone. A slab's gap and edges are those of the whole thin slab at its k-points, surface states and underside included, so they aren't the material's own. Those points omit Γ, so they can overstate even the slab's gap, and serve only to compare states. Where a molecule has no bound empty level, its LUMO is a state of its box. The dipole is the whole cell's, and is positive where its positive end is on top.", "in_order": [{"state": "the surface before the step", "is": "a minimum", "lengths_Å": {"Ga85–N73": 1.98}, "bonded_neighbours_Å": {"N73": "Ga61 1.93, Ga86 1.94, Ga95 1.95, Ga85 1.98", "Ga85": "N76 1.95, N84 1.97, N73 1.98, Cl106 2.58, Cl108 2.64"}, "bader_charges_e": {"N73": -1.64, "Ga85": 1.68}, "gap_eV": {"r²SCAN+rVV10": 3.03, "HSE06-D3(BJ)": 3.75}, "band_edges_from_the_vacuum_eV": {"r²SCAN+rVV10": {"highest_filled": -7.92, "lowest_empty": -4.89}, "HSE06-D3(BJ)": {"highest_filled": -8.51, "lowest_empty": -4.75}}, "dipole_e_Å": -2.03}, {"state": "the arriving gas", "is": "a molecule of HCl", "lengths_Å": {"Cl115–H116": 1.28}, "stiff_vibrations_per_cm": [2972], "bonded_neighbours_Å": {"Cl115": "H116 1.28", "H116": "Cl115 1.28"}, "bader_charges_e": {"Cl115": -0.29, "H116": 0.29}, "homo_lumo_gap_eV": {"r²SCAN+rVV10": 7.77, "HSE06-D3(BJ)": 8.29}}, {"state": "the adsorbed complex", "is": "a minimum off the path, the lowest that was found with the gas whole, which may lie at another site", "energy_eV": -0.2, "lengths_Å": {"Cl115–H116": 1.29, "H116–Cl113": 2.57, "Cl115–Cl106": 3.6}, "stiff_vibrations_per_cm": [2875], "bonded_neighbours_Å": {"Cl106": "Ga86 2.29, Ga85 2.60", "Cl113": "Ga95 2.19", "Cl115": "H116 1.29", "H116": "Cl115 1.29"}, "bader_charges_e": {"Cl106": -0.59, "Cl113": -0.62, "Cl115": -0.32, "H116": 0.31, "sum over the atoms from the gas": -0.01}, "gap_eV": {"r²SCAN+rVV10": 3.03, "HSE06-D3(BJ)": 3.76}, "dipole_e_Å": -2.22}, {"state": "the path's start", "is": "a minimum", "energy_eV": 0.02, "lengths_Å": {"Ga85–Cl115": 4.7, "Cl115–H116": 1.29, "N73–H116": 4.69, "Ga85–N73": 1.94}, "other_bonds_since_the_reactants": "Ga86–Cl111, Ga89–Cl110, Ga91–Cl112, Ga93–Cl114, Ga94–Cl114 and Ga96–Cl108 formed, and Ga89–Cl109, Ga90–Cl107, Ga92–Cl114 and Ga93–Cl111 parted"}, {"state": "the saddle", "is": "a saddle", "energy_eV": 1.82, "lengths_Å": {"Ga85–Cl115": 2.6, "Cl115–H116": 1.51, "N73–H116": 1.42, "Ga85–N73": 2.08}, "angles_deg": {"H116–Cl115–Ga85": 51, "N73–Ga85–Cl115": 75}, "imaginary_wavenumber_per_cm": 933, "bonded_neighbours_Å": {"N73": "Ga86 2.00, Ga95 2.02, Ga85 2.08, Ga61 2.16", "Ga85": "N76 1.92, N84 1.93, N73 2.08, Cl115 2.60, Cl108 2.62, Cl106 2.70", "Cl115": "H116 1.51, Ga85 2.60", "H116": "Cl115 1.51"}, "bader_charges_e": {"N73": -1.59, "Ga85": 1.7, "Cl115": -0.49, "H116": 0.38, "sum over the atoms from the gas": -0.12}, "gap_eV": {"r²SCAN+rVV10": 3.04, "HSE06-D3(BJ)": 3.73}, "dipole_e_Å": -1.87, "other_bonds_since_the_reactants": "Ga86–Cl111, Ga88–Cl110, Ga89–Cl106, Ga89–Cl110, Ga90–Cl112, Ga91–Cl112, Ga92–Cl113, Ga93–Cl109 and 2 more formed, and Ga90–Cl107, Ga92–Cl114 and Ga93–Cl111 parted"}, {"state": "the path's end", "is": "a minimum", "energy_eV": 0.78, "lengths_Å": {"Ga85–Cl115": 2.34, "Cl115–H116": 2.73, "N73–H116": 1.01, "Ga85–N73": 2.94}, "stiff_vibrations_per_cm": [3542], "bonded_neighbours_Å": {"N73": "H116 1.01, Ga95 1.97, Ga86 1.97, Ga61 1.99", "Ga85": "N76 2.00, N84 2.01, Cl108 2.26, Cl115 2.34, Cl106 2.43", "Cl115": "Ga85 2.34, Ga94 2.61, Ga95 2.76", "H116": "N73 1.01"}, "bader_charges_e": {"N73": -1.41, "Ga85": 1.65, "Cl115": -0.61, "H116": 0.28, "sum over the atoms from the gas": -0.33}, "gap_eV": {"r²SCAN+rVV10": 3.06, "HSE06-D3(BJ)": 3.77}, "dipole_e_Å": -1.81, "other_bonds_since_the_reactants": "Ga86–Cl111, Ga88–Cl110, Ga89–Cl106, Ga89–Cl110, Ga90–Cl112, Ga91–Cl112, Ga92–Cl113, Ga93–Cl109 and 4 more formed, and Ga90–Cl107, Ga92–Cl114 and Ga93–Cl111 parted"}]}, "structures": {"about": "Positions in Å of the reacting groups and the atoms that hold them, with the vacuum along +z. The minima and saddles are r²SCAN+rVV10's. The slab is periodic in its plane, so two bonded atoms may be printed a cell apart.", "the path's start": "Ga61 -1.84 6.37 12.78; N73 -1.84 6.40 14.70; N76 0.92 4.77 14.68; N84 -1.88 3.27 14.82; Ga85 -0.88 4.86 15.38; Ga86 -0.85 7.94 15.45; Ga94 -3.76 3.18 15.39; Ga95 -3.67 6.36 15.35; Cl106 -0.35 6.27 17.24; Cl108 0.21 2.98 17.21; Cl115 -2.21 3.86 19.78; H116 -2.74 4.74 19.00", "the saddle": "Ga61 -1.85 6.36 12.84; N73 -1.90 6.39 15.00; N76 0.96 4.79 14.70; N84 -1.85 3.24 14.74; Ga85 -0.80 4.69 15.46; Ga86 -0.82 8.01 15.45; Ga94 -3.70 3.16 15.45; Ga95 -3.89 6.39 15.31; Cl106 0.24 6.43 17.24; Cl108 0.32 3.09 17.21; Cl115 -2.44 4.97 17.45; H116 -2.15 5.92 16.32", "the path's end": "Ga61 -1.87 6.41 12.74; N73 -2.00 6.61 14.72; N76 0.91 4.73 14.80; N84 -1.79 3.20 14.79; Ga85 -0.64 4.33 16.00; Ga86 -0.83 8.04 15.40; Ga94 -3.65 3.18 15.48; Ga95 -3.82 6.36 15.41; Cl106 0.06 6.31 17.23; Cl108 0.44 2.94 17.42; Cl115 -2.57 4.74 17.26; H116 -1.54 5.74 14.93"}, "notes_on_the_results": {"doubts": ["The slab is undoped, so the field of the crystal's spontaneous polarisation isn't screened by carriers. In the pattern that was calculated for this cell, two Cl in three lean into uneven bridges.", "By the path's start, Ga90–Cl107 and Ga93–Cl111 parted too. The search didn't ask for that, and the energies include it.", "By the saddle, Ga93–Cl109 formed too. The search didn't ask for that, and the energies include it.", "Another proposed path, which might be lower, came to nothing in DFT. It reacted in another way first.", "By the path's start Cl107, Cl109, Cl110, Cl112 and Cl114 have already moved by over 1 Å, with Ga89–Cl110, Ga91–Cl112, Ga93–Cl114 and Ga94–Cl114 formed, and Ga89–Cl109, Ga90–Cl107 and Ga92–Cl114 parted. No saddle was located for that, and one may lie higher."]}, "run_times": ["search for the step's paths with the learned potential PET-MAD and D3(BJ) (116 atoms): 2,695 s on 16 vCPUs (AMD EPYC).", "starts for a second search with the learned potential PET-MAD and D3(BJ) (116 atoms): 464 s on 8 vCPUs (AMD EPYC).", "searches for saddles and their ends with a learned potential, and not DFT (116 atoms): 168 s on one shared H100.", "single points on a second search's paths with the learned potential PET-MAD and D3(BJ) (116 atoms): 89 s on 4 vCPUs (AMD EPYC).", "r²SCAN+rVV10 relaxation, with the learned potential PET-MAD choosing the steps, 7 runs (114 to 116 atoms): 64 to 155 s each on 16 vCPUs (AMD EPYC, Intel Xeon).", "r²SCAN+rVV10 single point, with a search for lower electronic states, 10 runs (114 to 116 atoms): 111 to 230 s each on 16 vCPUs (AMD EPYC, Intel Xeon, Intel Xeon 6975P-C).", "r²SCAN+rVV10 relaxation of a molecule in the DFT code, with the learned potential PET-MAD choosing the steps (2 atoms): 11 s on 8 vCPUs (AMD EPYC).", "r²SCAN+rVV10 single point of a molecule in the DFT code, with a search for lower electronic states (2 atoms): 14 s on 8 vCPUs (AMD EPYC).", "r²SCAN+rVV10 search for saddles and their ends in the DFT code, with the learned potential PET-MAD choosing the steps (116 atoms): 3,279 s on 16 vCPUs (Intel Xeon).", "search for the lowest product with the learned potential PET-MAD and D3(BJ) (116 atoms): 377 s on 16 vCPUs (Intel Xeon).", "rev-vdW-DF2 single point of a molecule in the DFT code, with a search for lower electronic states (2 atoms): 8 s on 8 vCPUs (AMD EPYC).", "RPBE single point of a molecule in the DFT code, with a search for lower electronic states (2 atoms): 5 s on 8 vCPUs (AMD EPYC).", "HSE06-D3(BJ) single point of a molecule in the DFT code, with a search for lower electronic states (2 atoms): 11 s on 8 vCPUs (AMD EPYC).", "ωB97M-V single point of a molecule in the DFT code, with a search for lower electronic states (2 atoms): 29 s on 8 vCPUs (AMD EPYC).", "rev-vdW-DF2 single point, with a search for lower electronic states (114 atoms): 147 s on 16 vCPUs (Intel Xeon 6975P-C).", "RPBE single point, with a search for lower electronic states (114 atoms): 225 s on 16 vCPUs (Intel Xeon).", "HSE06-D3(BJ) single point, with a search for lower electronic states (114 atoms): 1,627 s on 16 vCPUs (Intel Xeon).", "ωB97M-V single point, with a search for lower electronic states (114 atoms): 2,567 s on 16 vCPUs (AMD EPYC).", "rev-vdW-DF2 single points on 3 structures in the DFT code, with a search for lower electronic states (116 atoms): 306 s on 16 vCPUs (Intel Xeon).", "RPBE single points on 3 structures in the DFT code, with a search for lower electronic states (116 atoms): 250 s on 16 vCPUs (Intel Xeon).", "HSE06-D3(BJ) single points on 3 structures in the DFT code, with a search for lower electronic states (116 atoms): 2,105 s on 16 vCPUs (AMD EPYC).", "ωB97M-V single points on 3 structures in the DFT code, with a search for lower electronic states (116 atoms): 10,308 s on 16 vCPUs (Intel Xeon).", "r²SCAN+rVV10 force constants by finite differences in the DFT code, 4 runs (114 to 116 atoms): 729 to 1,265 s each on 16 vCPUs (AMD EPYC, Intel Xeon).", "r²SCAN+rVV10 force constants by finite differences in the DFT code (2 atoms): 21 s on 8 vCPUs (AMD EPYC)."]}